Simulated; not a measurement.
{"material": "amorphous La₅₆Al₄₄ oxide", "nominal_atomic_percent": {"Al": 17.6, "La": 22.4, "O": 60.0}, "how_its_cells_were_made": "The learned potential PET-MAD-S 1.6 cooled 6 melts of about 100 atoms (starting temperature 3500 to 4000 K) at 77 to 88 K/ps, with its pressure corrected to DFT's, to 45% of their starting temperature, and then to 300 K in a few ps. VASP, in r²SCAN+rVV10 without spin, then relaxed each glass's atoms and volume at 0 K. Springs kept the hot anions from pairing. So fast a quench leaves more disorder than a real glass has, and the composition may really crystallise or unmix.", "cell": "Number 1 of 6. One cell's values scatter about the glass's.", "atoms_in_the_cell": {"Al": 18, "La": 22, "O": 60}, "structure": {"method": "A learned potential's quench, last relaxed in r²SCAN+rVV10 by our DFT code.", "cubic_cell_side_angstrom": 11.398, "positions_angstrom": {"Al": [[2.73, 9.04, 8.2], [5.7, 10.06, 2.09], [7.05, 5.2, 6.35], [7.61, 4.19, 11.07], [3.99, 6.15, 6.69], [11.02, 5.12, 9.46], [8.45, 0.97, 1.9], [5.11, 11.0, 7.3], [1.65, 2.85, 3.58], [3.28, 2.38, 9.51], [8.37, 6.34, 8.89], [7.77, 7.09, 3.81], [5.34, 9.12, 4.78], [0.34, 5.6, 4.09], [8.83, 9.66, 2.62], [7.88, 9.75, 0.05], [10.74, 8.56, 4.61], [3.43, 5.19, 3.58]], "La": [[2.38, 10.7, 5.31], [11.25, 7.91, 7.59], [8.58, 4.01, 3.17], [11.32, 9.38, 11.1], [4.28, 3.01, 6.22], [0.65, 0.19, 2.06], [10.23, 0.86, 4.85], [3.74, 10.36, 11.12], [0.14, 0.41, 8.64], [0.94, 3.7, 7.16], [8.67, 2.54, 7.6], [6.45, 0.99, 10.27], [5.83, 6.75, 1.05], [8.45, 10.2, 7.69], [2.26, 6.29, 10.52], [6.76, 1.07, 4.61], [9.97, 6.43, 0.88], [5.73, 8.17, 8.65], [5.35, 4.61, 9.27], [2.38, 8.19, 2.58], [11.03, 2.79, 0.19], [4.05, 3.05, 1.17]], "O": [[8.43, 11.23, 3.32], [6.57, 9.71, 10.29], [9.12, 8.53, 11.35], [10.0, 6.5, 9.47], [0.85, 7.45, 0.74], [7.45, 3.05, 9.75], [7.22, 2.09, 2.5], [9.2, 8.27, 3.65], [0.71, 9.5, 3.92], [6.45, 3.5, 6.14], [4.35, 0.62, 6.08], [3.74, 1.3, 10.8], [1.98, 8.62, 9.72], [0.78, 3.95, 4.71], [3.36, 3.38, 3.68], [4.56, 8.79, 1.5], [2.02, 10.06, 1.16], [10.53, 5.35, 2.88], [7.93, 7.84, 8.15], [6.28, 7.91, 4.0], [3.59, 8.97, 4.55], [2.0, 2.05, 8.38], [1.91, 6.03, 3.44], [5.33, 0.0, 1.03], [4.62, 6.75, 10.29], [4.17, 5.57, 5.08], [9.23, 0.71, 8.84], [8.94, 2.66, 4.94], [6.46, 0.25, 8.14], [4.1, 5.52, 1.98], [0.26, 4.97, 11.07], [1.4, 1.21, 4.21], [5.72, 6.07, 7.24], [5.97, 4.1, 0.34], [4.06, 10.17, 8.51], [3.33, 4.7, 7.49], [4.77, 2.5, 8.57], [7.81, 6.27, 2.22], [10.03, 1.76, 2.15], [10.64, 3.51, 8.93], [5.61, 10.57, 3.75], [3.44, 7.62, 7.46], [10.32, 10.09, 1.83], [11.02, 1.74, 6.8], [0.9, 5.76, 8.44], [0.33, 0.55, 11.02], [7.86, 5.75, 4.92], [11.3, 6.95, 5.18], [8.2, 0.12, 0.37], [7.43, 5.84, 10.33], [7.31, 9.33, 1.71], [1.51, 9.83, 7.24], [10.56, 9.61, 8.87], [5.78, 9.57, 6.45], [1.49, 2.64, 1.83], [8.2, 5.05, 7.7], [9.04, 4.11, 0.62], [10.2, 9.45, 6.02], [3.25, 3.92, 10.47], [8.3, 0.42, 6.08]]}}, "density": {"method": "The volume that VASP's r²SCAN+rVV10 gave after the learned potential's quench.", "known_error": "It was 4% from the measured density (root mean square) in 45 oxide glasses and dense films.", "g_per_cm3": 5.05}, "thermal_conductivity": {"method": "Calculated by the harmonic theory of Allen and Feldman, in r²SCAN+rVV10 without spin, by our plane-wave PAW DFT code. That relaxed the cell's atoms again at its volume, to 0.003 eV/Å, and found its force constants by perturbation theory, at 500 eV and Γ. They were interpolated to 4×4×4 wavevectors, with the long-ranged forces of the Born charges. A mode's diffusivity sums its couplings to the others by the heat flux, and we gave that sum's delta function a Gaussian's standard deviation of 1 meV, which is four spacings of the lower half of the modes. The modes have Bose–Einstein statistics, and the structure is frozen at every temperature. Anharmonicity, the long free paths of sound waves, any electrons' heat and a film's interfaces are left out.", "known_error": "It usually reads low, and it failed its check on films. For about 55 bulk oxide glasses at room temperature, it gave a median 0.8 of the measured value, and 0.65 to 1.1 for eight in ten. About a quarter of those were measured as diffusivities, which we multiplied by our own heat capacities. For 19 oxide and nitride films the median was 0.8 too, but that range was 0.5 to 1.6, and it predicted the changes between one laboratory's films no better than assuming none. In–Zn and In–Ga–Zn oxides read 0.45 to 0.75, and no oxide of Hf or Zr could be checked. Other temperatures are nearly unchecked, and the cold values can be much lower still, as Si₃N₄'s was at 100 K.", "at_300_k_w_per_m_k": 0.723, "along_x_y_and_z_at_300_k_w_per_m_k": [0.703, 0.759, 0.708], "by_temperature_w_per_m_k": {"100 K": 0.382, "150 K": 0.519, "200 K": 0.613, "250 K": 0.678, "300 K": 0.723, "400 K": 0.779, "500 K": 0.81, "600 K": 0.828}}, "dielectric_response": {"method": "Perturbation theory in r²SCAN+rVV10 by our DFT code, on a shifted 2×2×2 mesh, with the ions' part from the harmonic modes at Γ. One soft mode can dominate that part in a cell.", "known_error": "These weren't themselves checked against measurements. In 356 oxide cells both constants were a median 2% above those of a method in VASP, whose static constant erred by about 25% against measured oxides. That one was 1.6 to 1.8 times too high for five of nine films with much La or Zr, and only 0.4 to 0.6 of the four highest measured constants, those of Nb₂O₅, SrTa₂O₆, LaLuO₃ and a bismuth borate.", "electronic_dielectric_constant": 3.61, "static_dielectric_constant": 17.3, "mean_born_charges_e": {"Al": 2.64, "La": 3.95, "O": -2.24}}, "run_times": ["r²SCAN+rVV10 relaxation, perturbation theory with a field and Allen–Feldman sums in our DFT code (100 atoms): 530 s on 16 vCPUs (AMD EPYC)."]}